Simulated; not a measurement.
{"formula": "ZnO", "space_group": "P6_3mc", "property": "point defect", "of": {"defect": "Nb on Zn's site"}, "method": {"name": "HSE06 supercell at one k-point, with the atoms relaxed from where r²SCAN left them after a search in PBEsol, and corrected for its size", "program": "VASP 6.6.1, with our DFT code for the band gap and the permittivities, and pydefect 0.10.1 for the correction", "known_error": "Twelve levels of V to Ni in five semiconductors, none an oxide or halide, lay 0.2 eV too near the valence band on average and up to 0.75; those tests had no relaxation in the hybrid and no 4d or 5d guest. This method failed a later check on impurities of many sorts, though it would have passed without the cases in Ge. It missed 11 of 52 measured levels, and we allowed at most a fifth. With each missed one put at a band edge, it was off by 17% of the gap on average, and a guess of mid-gap by 24%. That leaves out 54 more, which it hadn't settled or hadn't been run for. Of the 33 in hosts other than Ge it missed 2, and was off by 9%, against that guess's 24%."}, "notes": ["Charges from +3 to +1 were calculated, in a supercell of 72 atoms whose images lie 9.7 Å apart. There, at one mean-value k-point, away from Γ, VASP relaxed ten defect structures with PBEsol, and then, with r²SCAN, the best at each charge that the defect held. A relaxation stops, often at its first step in the second functional, once it is predicted to gain under 4 meV more in the first or 8 meV in the second, and that gain is counted. One that runs out of steps may have up to 50 meV left. The size correction (after Kumagai and Oba) uses a static permittivity of 8.8 to 9.7 by axis.", "Each charge's spin was chosen at a k-point that splits degenerate levels, and in PBEsol unless another came close there, so a higher one may be the true one. Only the nearest neighbours are listed, so longer bonds may be left out.", "The remaining notes are on the crystal's structure and ground state.", "The gap of an oxide of Zn, Cd, In or tetravalent Sn in r²SCAN is often half the real one."], "caution": "Some of these results are doubtful; see the notes after them.", "structure": {"cell": {"a": 3.235, "c": 5.212}, "sites": [["Zn", "2b", "1/3", "2/3", 0], ["O", "2b", "1/3", "2/3", 0.3795]], "relaxed_in": "r²SCAN", "starting_structure": "a measured one from the Crystallography Open Database"}, "values": {"stable_charges": null, "transition_levels": null}, "ground_state": {"method": "r²SCAN", "program": "our DFT code", "energy_above_hull_meV_per_atom": 0, "magnetic_order": "none"}, "notes_on_the_results": {"notes": ["The defect's levels aren't settled, since at a charge of +1 a run didn't finish or didn't settle. The study goes on without counting those runs of the defect, so none of the numbers below is settled. That leaves no calculated state at a charge of +1, though one there may be stable. It may lie far lower, so any formation energy below may be far too high, and any charge beyond those that were calculated is a guess.", "VASP then relaxed the perfect cell and two of the defect's structures in HSE06, on the same lattice. The perfect cell's atoms hardly moved. The valence-band top is the perfect cell's highest level, moved by r²SCAN's step from its k-point to the true top, and the gap of 2.5 eV is HSE06's by our DFT code.", "As the Fermi level rises through the gap, the defect's charge goes from +3 to +2, then +1, then 0. (+3/+2) lies 1.90 eV above the valence-band top and 0.63 eV below the conduction-band bottom. (+2/+1) isn't settled: at a charge of +1, a state that holds its electron may be missing. (+1/0) isn't settled: at a charge of +1, a state that holds its electron may be missing. It isn't known whether the defect can turn negative.", "Counting from the valence-band top, the study from r²SCAN's energies, in the same gap, has (+3/+2) at 1.57 eV; (+2/+1) not settled; (+1/0) not settled. That study's energy at a charge of +2 isn't plain r²SCAN's, whose self-interaction tends to spread a carrier. The trapped electron's energy is taken from its orbital, as calculated in the same structure without that carrier.", "At a charge of +3, it has 4 O at 1.87 Å, where Zn had 4 O at 1.97 Å. At a charge of +2, with one unpaired electron and 91% of the atoms' spin on one Nb, it has 4 O at 1.93 to 2.00 Å, where Zn had 4 O at 1.97 Å.", "The defect's own relaxation in HSE06 gained 0.03 eV at +3 and 0.02 eV at +2. With self-interaction taken out, the study in r²SCAN traps an electron 0.96 eV from the conduction-band bottom, at a charge of +2. Methods can differ by half an eV or more on such a carrier, even on one structure.", "At a charge of +2 the defect can capture a hole from the valence-band top, which frees 1.90 eV. Its luminescence isn't settled, since its levels aren't, so these numbers are only for information. The atoms then move, by 2.7 amu^½ Å in mass-weighted distance, and give 1.19 eV to phonons, so the emission peaks at 0.71 eV. Of that relaxation, 0.33 eV is the correction for the cell's size, mostly for the ions' polarisation beyond it. The motion and its forces are only those within the cell. By the forces that set off that motion, the phonons' mean energy is 73 meV, and so the Huang–Rhys factor is 16. That makes the band 0.69 eV wide at half its height in the cold, and 0.74 eV at 300 K. The two states' parabolas cross 0.11 eV up, which is the classical barrier to capture without light. Any error in HSE06's gap passes into these energies.", "At a charge of +1 at least one starting structure didn't settle, or rearranged the whole cell, and is left out. Where Nb has a partly filled d or f shell, its levels are less sure, since its starting structures and spins come from semilocal functionals, and a hybrid too can misplace such a shell.", "No functional gave this defect settled charges or levels, so there are none to compare. The defect wasn't calculated in DD-RSH-CAM.", "Across a series of dopants on Zn's site in this crystal, r²SCAN and HSE06 mostly agree on the trend of the levels that both give as values. Among 14 dopants, 63 pairs of those levels have the same charges and lie at least 5% of the gap apart in some functional, and both put 62 of these pairs in the same order. That leaves out any level that one of them doesn't settle, on which they may agree less. On whether a dopant can turn positive, negative, both or neither anywhere in the gap, they agree for 13 of the 13 whose stable charges both give. DD-RSH-CAM has too few of those levels to be compared."]}, "run_times": {"this_property": ["Our DFT code, r²SCAN single point (4 atoms, 245 k-points): 4 s on 4 vCPUs (Intel Xeon Platinum 8488C).", "Our DFT code, HSE06 single point with band energies (4 atoms, 405 k-points, bands at 1 k-point): 16 s on 16 vCPUs (AMD EPYC).", "Our DFT code, r²SCAN single point with band energies (4 atoms, 486 k-points, bands at 4 k-points): 6 s on 4 vCPUs (Intel Xeon Platinum 8488C).", "Our DFT code, r²SCAN DFPT Γ-point phonons, permittivity and Born charges with their ground state (4 atoms, 600 k-points, further k-points of its own for the field's response): 44 s on 4 vCPUs (Intel Xeon).", "pydefect, finite-size charge corrections, 17 runs: 2 to 6 s each on 4 vCPUs, summing to 45 s.", "Its runs, timed or not, include those on the perfect crystal, and the semilocal search for the defect's structures."]}}